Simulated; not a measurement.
{"formula": "LuIr2", "space_group": "Fd-3m", "property": "relaxed structure and ground state", "method": {"name": "vdW-DF-cx", "program": "VASP 6.6.1", "in_general": "The crystal is relaxed with density functional theory in VASP, a plane-wave PAW code, using vdW-DF-cx, a nonlocal van der Waals functional, with spin. DFT starts from a learned potential's guess (PET-MAD or PET-OMat) where that lies near the starting structure, and from the starting structure too where the guess goes far. A few collinear magnetic orders are tried wherever a moment survives, and the relaxation keeps the starting symmetry unless such an order lowers it. All this is at 0 K, for perfectly ordered crystals, without zero-point energy, spin–orbit coupling or a Hubbard U. VASP gives the energies, forces and stresses, and our own optimiser moves the atoms and the cell, with the stress corrected for the finite cutoff."}, "values": {"volume_Å3_per_atom": 17.15, "density_g_per_cm3": 18.05, "formation_energy_eV_per_atom": -0.781, "band_gap_eV": 0.0, "magnetic_order": "none"}, "structure": {"origin_choice": 2, "cell": {"a": 7.439}, "sites": [["Lu", "8a", 0.125, 0.125, 0.125], ["Ir", "16d", 0.5, 0.5, 0.5]], "relaxed_in": "vdW-DF-cx", "starting_structure": "a measured one from the Crystallography Open Database", "before_relaxation": {"space_group": "Fd-3m", "origin_choice": 2, "cell": {"a": 7.453}, "sites": [["Lu", "8a", 0.125, 0.125, 0.125], ["Ir", "16d", 0.5, 0.5, 0.5]]}}, "measured": ["Measured at an unlisted temperature: a = 7.453 Å (Takano et al., Solid State Communications 61, 611, 1987; COD 1522985). The relaxed volume is 0.6% smaller."], "notes_on_the_results": {"notes": ["Relaxed LuIr₂: space group Fd-3m, 6 atoms in the primitive cell, 17.15 Å³ per atom, 18.05 g/cm³", "Neighbours: Lu has 12 Ir at 3.08 Å and 4 Lu at 3.22 Å. Ir has 6 Ir at 2.63 Å and 6 Lu at 3.08 Å [icosahedron].", "Formation energy: −0.781 eV per atom, from hcp Lu (space group P6_3/mmc) and fcc Ir (space group Fm-3m).", "Magnetism: no moments. No lower state came from starting with parallel or opposed spins.", "Band gap (vdW-DF-cx): none, so it is a metal. The density of states at the Fermi level, averaged over about 0.1 eV, is 0.56 per eV per atom."]}, "run_times": {"this_calculation": ["VASP, vdW-DF-cx single point, 9 runs: from 30 s (6 atoms, 6×6×6 k-mesh, light settings) to 3.9 min (12 atoms, 108 k-points, spin-polarised, light settings) on 16 vCPUs, summing to 12 min.", "The learned potential PET-OMat, finite-difference Hessian to precondition DFT's relaxation (6 atoms): 8 s on 4 vCPUs (Intel Xeon).", "VASP, vdW-DF-cx relaxation (6 atoms, 6×6×6 k-mesh, 3 steps): 2.1 min on 16 vCPUs (Intel Xeon).", "VASP, vdW-DF-cx single point with band energies (6 atoms, 432 k-points, bands at 45 k-points): 1.7 min on 16 vCPUs (Intel Xeon).", "Together these used 4.3 vCPU-hours."]}}